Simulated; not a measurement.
{"formula": "RbHg2UCl6", "space_group": "P-3m1", "property": "band gap", "method": {"name": "HSE06, without phonons or spin–orbit coupling", "program": "dft", "known_error": "We have no test on such magnets, and in our tests on four magnetic dioxides of actinides HSE06 missed the measured gap by 0.3 eV on average."}, "notes": ["Whether the gap is direct is judged in the zone of the magnetic cell, which is twice as large as the crystal's primitive cell and folds its bands.", "Spin–orbit coupling, which is left out, splits a partly filled f shell, and may change this gap markedly.", "The remaining notes are on the crystal's structure and ground state.", "A partly filled 5f shell has several states in r²SCAN, and a calculation can end in one that is up to 0.1 eV per atom above the lowest, with another gap and another ranking of the magnetic orders. In our tests against measurement, r²SCAN bound uranium's fluorides and chlorides too strongly, by 0.06 to 0.24 eV per atom, and most at its highest valences.", "The ground state's moments on uranium are the spins alone, without the orbital moments that spin–orbit coupling brings. The real moments on uranium, and their order, may be quite different, or they may vanish.", "r²SCAN puts the filled 5f levels of uranium too high and the empty ones too low, so the real gap may be much wider than r²SCAN's, as it was by 1.5 to 2 eV in our tests of three dioxides.", "r²SCAN+rVV10 can choose the wrong magnetic order, or give one to a crystal that really has none."], "caution": "The crystal's structure or ground state is in some doubt; see the notes after the results.", "values": {"band_gap_eV": 2.39, "gap_type": "indirect, but nearly direct", "least_direct_gap_eV": 2.41, "band_gap_with_spin_orbit_eV": null}, "structure": {"cell": {"a": 6.963, "c": 8.207}, "sites": [["Rb", "1a", 0, 0, 0], ["Hg", "2d", "1/3", "2/3", 0.0934], ["U", "1b", 0, 0, 0.5], ["Cl", "6i", 0.1681, 0.8319, 0.6838]], "relaxed_in": "r²SCAN+rVV10", "starting_structure": "a calculated one from the Alexandria database"}, "ground_state": {"method": "r²SCAN+rVV10", "program": "dft", "energy_above_hull_meV_per_atom": 144, "band_gap_eV": 1.69, "band_gap_with_spin_orbit_eV": 1.41, "magnetic_order": "antiferromagnetic", "kind_of_order_is_decided_in_this_method": false}, "notes_on_the_results": {"notes": ["HSE06 with spin–orbit coupling isn't set up here for magnets. The change that the coupling makes in r²SCAN+rVV10 would leave a gap of 2.10 eV, but what it does to this partly filled shell there needn't hold in HSE06.", "The remaining notes are on the crystal's structure and ground state.", "The crystal's strongest bonds, judged by their lengths, formed chains before its relaxation, and now form a three-dimensional network.", "The magnetic order is undecided, since the lowest states are too close to rank with confidence.", "The gap depends on the order: in r²SCAN+rVV10 and on the same k-points, another state, with a net moment of 1.0 μB per formula unit, has a gap that is 0.06 eV narrower."]}, "run_times": {"this_property": ["HSE06 single point with band energies, 2 runs (20 atoms, 12 k-points, bands at 6 k-points, spin-polarised): 6.4 to 9.4 min each on 32 vCPUs (Intel Xeon).", "PBEsol+U single point, 2 runs (20 atoms, 4 k-points, spin-polarised): 18 to 20 s each on 4 vCPUs (Intel Xeon).", "PBEsol+U search for the lowest filling of the orbitals (20 atoms, 4 k-points, spin-polarised, light settings): 88 s on 4 vCPUs (Intel Xeon).", "Together these used 8.6 vCPU-hours."]}}